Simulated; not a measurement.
{"formula": "Cs3BaHg2Cl9", "space_group": "P-3m1", "property": "relaxed structure and formation energy", "method": {"name": "r²SCAN+rVV10", "program": "dft"}, "notes": ["A learned potential took the relaxation's first steps, and DFT finished it. No distortion of lower symmetry was looked for, except any that an order of spins or orbitals brings, so the crystal may be unstable against one.", "The values with spin–orbit coupling rest on a further run, with no atom moved. All the others leave it out.", "The hull is built from a list of measured and predicted phases of these elements, in the same method. Most of those were relaxed by a learned potential and then loosely by DFT, which in a few left the potential's cell as it was.", "A label such as Cs1 counts that element's sites, in the structure's order.", "The formation energy is relative to bcc Cs, bcc Ba, solid Hg and Cl₂ molecules.", "Our list of phases has no other structure of this formula, so none was compared.", "The gap of a halide in r²SCAN+rVV10 is typically 25 to 35% too narrow, by our tests."], "values": {"formation_energy_eV_per_atom": -1.869, "energy_above_hull_meV_per_atom": 52, "cohesive_energy_eV_per_atom": 3.06, "band_gap_eV": 1.87, "gap_is_direct": true, "least_direct_gap_eV": 1.87, "density_g_per_cm3": 4.19, "volume_Å3_per_atom": 33.16, "magnetic_order": "none", "formation_energy_with_spin_orbit_eV_per_atom": -1.865, "band_gap_with_spin_orbit_eV": 1.8, "least_direct_gap_with_spin_orbit_eV": 1.8, "dimensions_of_bonding": 3, "is_polar": false, "nearest_neighbours_Å": {"Hg–Cl": 2.62, "Ba–Cl": 2.95, "Cs–Cl": 3.63}, "neighbours": {"Cs1": "12 Cl (6 at 3.79 and 6 at 3.82 Å) [CsCl₁₂ cuboctahedron]", "Cs2": "9 Cl (3 at 3.63 and 6 at 3.82 Å) [3 more Cl at 4.48 Å]", "Ba": "6 Cl at 2.95 Å [BaCl₆ octahedron, angles 83 to 97°]", "Hg": "6 Cl (3 at 2.62 and 3 at 2.68 Å) [HgCl₆ octahedron]", "Cl1": "2 Hg at 2.68 Å (180° apart) and 4 Cs (2 at 3.63 and 2 at 3.82 Å)", "Cl2": "1 Hg at 2.62 Å, 1 Ba at 2.95 Å and 3 Cs (1 at 3.79 and 2 at 3.82 Å)"}, "lowest_mixture_of_other_formulas": [{"formula": "Cs3Hg2Cl7", "space_group": "I4/mmm", "share_of_atoms": 0.8, "formation_energy_eV_per_atom": -1.645, "structure_is_from": "Alexandria"}, {"formula": "BaCl2", "space_group": "Pnma", "share_of_atoms": 0.2, "formation_energy_eV_per_atom": -3.03, "structure_is_from": "the Materials Project"}], "energy_above_that_mixture_meV_per_atom": 52}, "structure": {"cell": {"a": 7.636, "c": 9.852}, "sites": [["Cs", "1a", 0, 0, 0], ["Cs", "2d", "1/3", "2/3", 0.2932], ["Ba", "1b", 0, 0, 0.5], ["Hg", "2d", "1/3", "2/3", 0.8461], ["Cl", "3e", 0.5, 0, 0], ["Cl", "6i", 0.1715, 0.8285, 0.6921]], "relaxed_in": "r²SCAN+rVV10", "before_relaxation": {"source": "a calculated one from the Alexandria database", "space_group": "P-3m1", "cell": {"a": 7.812, "c": 10.049}, "sites": [["Cs", "1a", 0, 0, 0], ["Cs", "2d", "1/3", "2/3", 0.2855], ["Ba", "1b", 0, 0, 0.5], ["Hg", "2d", "1/3", "2/3", 0.8431], ["Cl", "3e", 0.5, 0, 0], ["Cl", "6i", 0.1714, 0.8286, 0.6913]]}}, "notes_on_the_results": {"notes": ["Through its 6 Cl, Ba shares corners with 6 Hg. Through its 6 Cl, Hg shares corners with 3 Ba and 3 Hg (Hg–Cl–Hg 180°). That count leaves out Cs.", "No moments survive from a start with parallel spins.", "The band gap is direct, at Γ. The valence bands are as high at L, to within 0.01 eV."], "on_the_method": {"known_error": "On compounds with a large volume per atom in our tests, it missed measured formation enthalpies by 0.06 eV per atom and volumes by 1.7% on average. Its competing phases and elements may have used any of our builds. Put on one zero, their energies agreed within 0.13 meV per atom in nine of ten, but about one magnetic run in fifty ended in another state."}}, "run_times": {"relaxation_and_ground_state": ["The learned potential PET-MAD, first guess at the structure, which DFT may not use (15 atoms): 12 s on 4 vCPUs (AMD EPYC).", "r²SCAN+rVV10 single point, 3 runs (15 atoms): from 15 s (18 k-points) to 18 s (100 k-points) on 4 vCPUs (Intel Xeon), summing to 50 s.", "r²SCAN+rVV10 relaxation (15 atoms, 18 k-points, 6 steps): 22 s on 4 vCPUs (Intel Xeon).", "r²SCAN+rVV10 single point with band energies (15 atoms, 18 k-points, bands at 24 k-points): 11 s on 16 vCPUs (Intel Xeon).", "r²SCAN+rVV10 single point with band energies (15 atoms, 18 k-points, bands at 11 k-points): 18 s on 4 vCPUs (Intel Xeon).", "r²SCAN+rVV10+SOC single point with band energies (15 atoms, 18 k-points, bands at 8 k-points): 17 s on 16 vCPUs (Intel Xeon).", "Together these used 14 vCPU-minutes."]}}